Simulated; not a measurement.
{"material": "amorphous SiO₂/largely crystalline HfO₂ with an oxide layer of 75% Mo and 25% In", "family": "dipole layers between amorphous silica and largely crystalline hafnia", "design": {"dopant": "Mo", "codopant": "In", "share": 25}, "added_cations_1e14_per_cm2": {"In": 1.81, "Mo": 5.44}, "method": "Learned potentials made this structure. NEP89 quenched the two films, and PET-MAD relaxed them, and then, with every mass set to 25 u, melted the middle of the stack at 5000 K, held it at 3200 K for 4.5 ps, cooled it to 1400 K in 9 ps and then to 100 K, and relaxed it. r²SCAN at 500 eV (PAW, Γ point, dipole correction) then relaxed it for up to 12 steps, towards 0.12 eV/Å. Atoms tagged 0 stayed where the potentials put them, and those tagged 2 moved as one body. The undoped stacks' and crystalline oxides' values were calculated beforehand in the DFT code, with the same PAW files. A threshold shift is the vacuum step of a blank, which is the same stack with a layer of HfO₂, less this stack's.", "check_against_measurements": "This method missed its check: for six elements, differences between mean shifts were 0.32 V off, where 0.25 was allowed and predicting no change gives 0.44. That supports a large change's direction, and not its size. The other quantities are unchecked. No measured shift was compared for In. No measured shift was compared for Mo.", "limits": "There is no silicon channel, gate metal or fixed charge, and the layer was put at the interface by hand. The potentials have no explicit long-range electrostatics. PET-MAD's energies favour large dipoles more than r²SCAN's do, so it probably exaggerates differences between layers. The slab's free faces can set its gap. The melt's height is fixed by an assumed volume for each oxide, which the added thickness mostly repeats.", "note": "This is one small glass. Its step scatters from glass to glass by 0.6 to 1.2 V, depending on the layer, so only the mean of many is a prediction. A state's shares are as the DFT code divides it among the atoms, and another division would give other shares.", "zero_of_the_shifts": "The blank only adds HfO₂ to HfO₂, which should shift nothing, yet its vacuum step lies 0.26 ± 0.05 V from that of the stack with no layer, for an unknown cause. So the zero of these shifts is unsure by about that much, and those from the blank were mostly more negative than the measured ones.", "threshold_shift_of_all_cells_V": {"mean": -0.289, "standard_error": 0.073, "cells": 125, "mean_from_the_stack_with_no_layer": -0.028}, "r2SCAN": {"vacuum_step_hafnia_less_silica_eV": -1.637, "slab_gap_eV": 1.891, "highest_filled_state_shares": {"Si": 0.04, "O": 0.94, "Hf": 0.0, "Mo": 0.01, "In": 0.01}, "lowest_empty_state_shares": {"Si": 0.0, "O": 0.38, "Hf": 0.04, "Mo": 0.58, "In": 0.0}, "threshold_shift_V": -0.229, "largest_force_left_eV_per_angstrom": 0.141, "dopants": {"In": {"effective_coordination_number": 4.86, "oxygen_bond_angstrom": 2.123, "share_of_its_oxygens_on_Si": 0.36, "share_of_its_oxygens_on_Hf": 0.36}, "Mo": {"effective_coordination_number": 4.35, "oxygen_bond_angstrom": 1.818, "share_of_its_oxygens_on_Si": 0.11, "share_of_its_oxygens_on_Hf": 0.67}}, "Si_O_Si_bridges": 44, "oxygens_on_one_Si": 8, "O_O_bonds": 0}, "structure_from_the_learned_potentials": {"cell_angstrom": [10.5, 10.5, 30.0], "elements": "Si O O O O Si O Si O O O O O O O O Si O O O O Si Si O Si Si Si Si O O O O O O O O O Si O O O Si Si O O O Si O Si Si Si Si O O Si O O O O O O O Si Si O O Si Si O Si O O O O O O O Hf O O O O O O Hf Hf Hf Hf Hf Hf Hf O O Hf Hf Hf Hf Hf Hf Hf Hf Hf Hf O O O O O Hf O O O Hf O O Hf O O O O O O O O O O O O O Hf O O Hf O O O O O Hf O O O O O Mo O O Mo O Mo O Mo O O O O O O O In O O O Mo O O In O O O Mo O O", "tags": "00000110011001011111111110001000100000011011111001110100100101001111111022111212111212111222212111111221221221112122111222122212221122221112211211111111111111111111111111111", "positions_angstrom": [[9.438, 1.567, 7.158], [3.667, 6.087, 7.317], [10.252, 8.343, 5.537], [7.912, 2.169, 7.31], [0.241, 3.894, 8.439], [3.871, 10.449, 13.71], [10.369, 2.398, 14.668], [0.986, 3.529, 7.065], [6.335, 0.138, 7.072], [6.898, 5.666, 11.285], [5.952, 0.149, 10.907], [3.45, 8.221, 8.84], [4.907, 9.695, 5.18], [2.579, 9.711, 13.061], [9.073, 8.654, 8.036], [8.865, 3.117, 12.624], [1.269, 5.987, 11.895], [7.831, 9.505, 12.224], [0.99, 5.571, 10.353], [6.207, 2.285, 14.145], [5.306, 9.739, 13.329], [6.258, 6.864, 10.466], [9.322, 9.158, 11.688], [3.689, 0.149, 15.303], [10.257, 5.014, 9.468], [6.342, 1.71, 7.427], [2.511, 9.424, 8.25], [1.383, 8.343, 5.74], [1.478, 7.873, 14.553], [2.467, 2.821, 7.188], [5.47, 8.047, 7.12], [5.261, 2.635, 6.611], [9.812, 10.109, 10.482], [9.355, 0.16, 6.377], [1.267, 4.969, 6.391], [10.402, 2.577, 6.302], [9.43, 6.233, 8.777], [3.481, 10.419, 5.592], [10.253, 1.352, 8.552], [1.727, 10.349, 9.389], [5.146, 6.39, 9.372], [2.72, 5.62, 6.07], [5.044, 2.567, 12.971], [9.255, 4.167, 10.42], [5.923, 1.911, 8.986], [5.693, 8.037, 11.45], [3.158, 4.902, 13.865], [7.583, 8.795, 5.792], [6.082, 9.27, 6.257], [6.45, 1.633, 10.483], [6.209, 9.464, 11.988], [8.822, 7.633, 9.264], [2.229, 6.995, 5.307], [9.356, 7.755, 10.828], [9.071, 9.065, 6.448], [2.196, 9.582, 5.022], [4.355, 3.896, 13.513], [1.453, 8.596, 7.346], [3.56, 4.339, 5.404], [7.241, 7.664, 9.435], [3.37, 10.364, 7.232], [1.494, 7.591, 11.908], [4.518, 7.212, 8.129], [3.714, 2.834, 6.091], [10.374, 9.27, 12.92], [0.231, 1.907, 10.931], [1.374, 8.634, 13.129], [9.27, 2.666, 11.161], [3.942, 1.404, 12.989], [0.351, 0.652, 9.853], [5.779, 2.677, 11.551], [3.457, 1.497, 5.161], [0.313, 9.803, 22.952], [3.818, 2.029, 23.16], [3.586, 0.703, 18.902], [2.731, 6.913, 17.06], [1.978, 3.605, 21.262], [7.316, 0.557, 24.541], [9.586, 7.006, 16.056], [7.312, 9.803, 22.953], [9.515, 8.62, 21.084], [5.29, 0.788, 21.282], [3.716, 3.394, 19.295], [5.564, 6.964, 24.971], [9.224, 7.291, 19.597], [3.816, 0.556, 24.539], [7.461, 4.816, 20.846], [0.006, 10.385, 21.042], [9.146, 3.41, 18.145], [2.064, 8.394, 23.436], [9.065, 3.148, 23.456], [9.063, 4.522, 24.925], [2.066, 1.707, 24.976], [3.926, 10.153, 17.234], [5.565, 8.394, 23.436], [3.885, 10.096, 20.79], [0.897, 7.897, 16.418], [5.434, 7.208, 19.849], [6.991, 1.517, 20.597], [4.036, 4.453, 20.893], [2.231, 2.189, 19.488], [7.314, 5.814, 24.551], [3.814, 5.814, 24.55], [5.78, 3.318, 21.317], [9.064, 6.963, 24.971], [5.563, 9.768, 24.903], [4.897, 8.449, 16.511], [2.062, 4.522, 24.925], [5.566, 3.146, 23.457], [0.316, 3.086, 19.419], [7.633, 9.028, 15.602], [0.484, 7.489, 18.45], [0.314, 5.813, 24.549], [5.323, 8.552, 21.258], [3.813, 4.554, 22.971], [0.316, 0.557, 24.539], [0.376, 10.233, 19.018], [9.102, 3.472, 21.407], [8.907, 0.912, 20.956], [0.314, 4.555, 22.97], [5.564, 4.522, 24.925], [7.315, 4.556, 22.97], [6.706, 0.406, 19.067], [0.315, 2.032, 23.161], [9.068, 9.766, 24.904], [2.063, 6.963, 24.97], [9.486, 5.104, 19.172], [3.815, 7.277, 23.154], [0.314, 7.277, 23.153], [9.065, 8.393, 23.436], [2.035, 9.485, 17.206], [9.302, 1.298, 17.529], [2.067, 3.146, 23.456], [9.066, 1.706, 24.978], [7.314, 7.277, 23.153], [7.317, 2.032, 23.162], [3.564, 6.21, 19.956], [5.619, 5.748, 21.189], [2.213, 7.569, 19.484], [5.568, 1.706, 24.978], [2.066, 9.769, 24.904], [8.802, 4.804, 14.614], [1.988, 0.81, 20.947], [3.81, 9.802, 22.951], [0.107, 4.563, 20.847], [9.18, 5.911, 21.373], [2.114, 8.654, 21.125], [10.433, 4.072, 14.825], [6.492, 6.47, 15.749], [0.394, 0.372, 17.38], [0.094, 5.404, 12.872], [4.474, 6.726, 16.452], [7.309, 6.496, 19.599], [5.919, 0.753, 16.623], [3.978, 8.677, 19.038], [1.856, 4.397, 14.683], [10.332, 4.186, 16.636], [4.803, 3.356, 16.401], [8.062, 1.786, 10.498], [7.644, 10.128, 17.475], [8.131, 7.155, 13.532], [3.931, 6.008, 14.834], [2.697, 5.429, 12.424], [6.143, 2.435, 15.975], [8.397, 8.505, 18.337], [5.113, 6.022, 17.901], [8.46, 5.18, 12.472], [1.58, 1.684, 17.386], [7.539, 3.251, 19.405], [1.055, 6.03, 20.511], [7.981, 7.328, 15.255], [10.346, 9.722, 16.118], [7.596, 3.179, 16.651]]}, "structure_after_r2SCAN": {"cell_angstrom": [10.5, 10.5, 30.0], "elements": "Si O O O O Si O Si O O O O O O O O Si O O O O Si Si O Si Si Si Si O O O O O O O O O Si O O O Si Si O O O Si O Si Si Si Si O O Si O O O O O O O Si Si O O Si Si O Si O O O O O O O Hf O O O O O O Hf Hf Hf Hf Hf Hf Hf O O Hf Hf Hf Hf Hf Hf Hf Hf Hf Hf O O O O O Hf O O O Hf O O Hf O O O O O O O O O O O O O Hf O O Hf O O O O O Hf O O O O O Mo O O Mo O Mo O Mo O O O O O O O In O O O Mo O O In O O O Mo O O", "tags": "00000110011001011111111110001000100000011011111001110100100101001111111022111212111212111222212111111221221221112122111222122212221122221112211211111111111111111111111111111", "positions_angstrom": [[9.438, 1.567, 7.158], [3.667, 6.087, 7.317], [10.252, 8.343, 5.537], [7.912, 2.169, 7.31], [0.241, 3.894, 8.439], [3.976, 10.417, 13.699], [10.929, 2.85, 14.107], [0.986, 3.529, 7.065], [6.335, 0.138, 7.072], [6.93, 5.666, 11.296], [6.053, 0.136, 10.904], [3.45, 8.221, 8.84], [4.907, 9.695, 5.18], [2.697, 9.792, 12.912], [9.073, 8.654, 8.036], [8.757, 3.066, 12.571], [1.443, 6.038, 11.791], [7.921, 9.474, 12.246], [1.091, 5.573, 10.279], [6.349, 2.298, 14.098], [5.423, 9.746, 13.328], [6.279, 6.858, 10.47], [9.412, 9.134, 11.696], [3.789, -0.074, 15.305], [10.307, 5.04, 9.449], [6.342, 1.71, 7.427], [2.511, 9.424, 8.25], [1.383, 8.343, 5.74], [1.865, 7.84, 14.354], [2.467, 2.821, 7.188], [5.47, 8.047, 7.12], [5.261, 2.635, 6.611], [9.853, 10.137, 10.521], [9.355, 0.16, 6.377], [1.267, 4.969, 6.391], [10.402, 2.577, 6.302], [9.43, 6.233, 8.777], [3.481, 10.419, 5.592], [10.253, 1.352, 8.552], [1.744, 10.363, 9.386], [5.166, 6.403, 9.374], [2.72, 5.62, 6.07], [5.126, 2.586, 12.994], [9.339, 4.21, 10.463], [5.895, 1.898, 8.98], [5.744, 8.033, 11.47], [3.419, 5.131, 13.809], [7.583, 8.795, 5.792], [6.082, 9.27, 6.257], [6.472, 1.636, 10.457], [6.303, 9.453, 11.983], [8.843, 7.639, 9.26], [2.229, 6.995, 5.307], [9.436, 7.76, 10.797], [9.071, 9.065, 6.448], [2.196, 9.582, 5.022], [4.417, 3.906, 13.537], [1.453, 8.596, 7.346], [3.56, 4.339, 5.404], [7.27, 7.672, 9.465], [3.37, 10.364, 7.232], [1.644, 7.644, 11.732], [4.518, 7.212, 8.129], [3.714, 2.834, 6.091], [10.512, 9.2, 12.899], [0.245, 1.934, 10.915], [1.56, 8.65, 12.99], [9.272, 2.659, 11.131], [4.035, 1.427, 13.121], [0.375, 0.669, 9.85], [5.784, 2.662, 11.534], [3.457, 1.497, 5.161], [0.737, 9.618, 22.822], [4.241, 1.844, 23.03], [4.043, 0.58, 18.835], [3.283, 6.81, 16.921], [2.38, 3.427, 21.138], [7.74, 0.371, 24.411], [10.141, 6.827, 15.77], [7.735, 9.617, 22.824], [9.924, 8.412, 20.941], [5.73, 0.605, 21.18], [4.116, 3.267, 19.169], [5.987, 6.778, 24.842], [9.648, 7.121, 19.423], [4.239, 0.37, 24.409], [7.874, 4.639, 20.719], [0.433, 10.185, 20.919], [9.52, 3.198, 18.018], [2.488, 8.209, 23.306], [9.488, 2.962, 23.326], [9.486, 4.336, 24.795], [2.489, 1.521, 24.846], [4.29, 9.995, 17.199], [5.988, 8.208, 23.306], [4.319, 9.926, 20.679], [1.441, 7.674, 16.255], [5.867, 7.06, 19.737], [7.427, 1.34, 20.509], [4.448, 4.324, 20.759], [2.644, 2.05, 19.377], [7.737, 5.628, 24.421], [4.237, 5.628, 24.42], [6.19, 3.147, 21.189], [9.487, 6.777, 24.841], [5.986, 9.582, 24.773], [5.449, 8.406, 16.465], [2.486, 4.336, 24.795], [5.989, 2.96, 23.327], [0.732, 2.948, 19.263], [8.162, 8.892, 15.457], [0.892, 7.194, 18.248], [0.737, 5.627, 24.419], [5.749, 8.38, 21.158], [4.236, 4.368, 22.841], [0.739, 0.371, 24.409], [0.585, 9.932, 18.895], [9.54, 3.287, 21.266], [9.348, 0.733, 20.882], [0.737, 4.369, 22.84], [5.988, 4.336, 24.795], [7.738, 4.37, 22.84], [7.194, 0.24, 18.955], [0.738, 1.846, 23.031], [9.491, 9.581, 24.774], [2.487, 6.777, 24.84], [9.822, 4.903, 19.063], [4.238, 7.092, 23.024], [0.737, 7.091, 23.023], [9.488, 8.207, 23.306], [2.442, 9.165, 17.377], [9.71, 1.102, 17.342], [2.49, 2.96, 23.326], [9.489, 1.52, 24.848], [7.738, 7.091, 23.023], [7.74, 1.846, 23.032], [3.989, 6.086, 19.806], [6.036, 5.579, 21.058], [2.648, 7.445, 19.256], [5.991, 1.52, 24.848], [2.489, 9.583, 24.775], [9.002, 4.898, 14.533], [2.368, 0.634, 20.796], [4.233, 9.616, 22.821], [0.506, 4.406, 20.706], [9.642, 5.722, 21.246], [2.521, 8.483, 20.936], [10.745, 4.384, 14.73], [6.956, 6.39, 15.628], [0.776, 0.136, 17.298], [0.279, 5.477, 12.799], [5.046, 6.68, 16.317], [7.746, 6.355, 19.538], [6.205, 0.622, 16.521], [4.475, 8.557, 18.937], [2.116, 4.964, 14.787], [10.597, 4.024, 16.513], [5.145, 3.292, 16.424], [8.08, 1.827, 10.392], [7.994, 9.931, 17.327], [8.459, 7.144, 13.358], [4.418, 6.164, 14.629], [2.886, 5.516, 12.341], [6.431, 2.33, 15.928], [8.786, 8.255, 18.095], [5.613, 5.924, 17.773], [8.559, 5.134, 12.391], [2.011, 1.409, 17.346], [7.934, 3.056, 19.304], [1.494, 5.822, 20.296], [8.472, 7.193, 15.087], [10.928, 9.536, 15.955], [7.949, 3.0, 16.542]]}, "run_times": ["melt and quench of 2 cells with the learned potential PET-MAD, 64 runs (173 atoms): 3,303 to 6,552 s each on 4 vCPUs (AMD EPYC).", "r²SCAN relaxation, 128 runs (173 atoms): 122 to 1,024 s each on 16 vCPUs (AMD EPYC, Intel Xeon).", "HSE06 single point, 3 runs (173 atoms): 577 to 1,211 s each on 16 vCPUs (AMD EPYC, Intel Xeon)."]}